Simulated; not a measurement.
{"material": "amorphous HfO₂", "defect": "Al in place of Hf", "method": "These results are calculated by density functional theory, in the hybrid HSE06 unless a key names another functional. The film is modelled by 6 periodic cells, with no surface, which were chosen from 12 for a low energy and a wide gap. First the learned potential PET-MAD-S 1.6 quenched them from the melt at about 70 K/ps, with springs to keep hot anions from pairing. r²SCAN then aged each by keeping whichever of over 100 local disturbances lowered it, and r²SCAN+rVV10 relaxed it to zero stress. Plain r²SCAN then relaxed its atoms once more. Each site is a random Hf atom of a cell. The film only relaxes about the defect, and isn't melted or annealed with it, so an impurity that was there during growth may be bonded otherwise. Our plane-wave PAW DFT code relaxed each charge at fixed volume and spin, first in r²SCAN (500 eV) from distorted starts and from the neighbouring charges' structures, and then in HSE06 (450 eV) from the best of those, at Γ. Spin–orbit coupling and zero-point motion are left out. Charged cells have Kumagai and Oba's correction, and vertical levels that of Gake et al., both in our own code, with the film's dielectric constants from perturbation theory in r²SCAN, at Γ in one to three of its cells.", "known_error": "In our tests, mostly on vacancies, H and main-group guests in oxides and nitrides, a site's thermodynamic level in HSE06 moved by 0.05 eV in VASP at the same structures (root mean square), by 0.2 in a cell four times as large, and by 0.2 with 60% more starts, which moved a mean of six sites by 0.1. Most hardly moved, and a few by 1 eV or more. Those starts moved HSE06's vertical levels by 0.4 eV, and formation energies in both HSE06 and r²SCAN by 0.2, apart from two sites in Si₃N₄. Where we compared them, HSE06's gaps of such cells lay from about 1.5 eV under measured ones (SiO₂ and AlN) to about 1 over (Nb₂O₅), so whether a level near an edge is in a real film's gap isn't settled.", "check_against_measurements": "In HSE06, eleven vertical levels in amorphous oxides were 0.9 eV from measured absorption, photoemission and detrapping energies (root mean square), which misses our bar of 0.6, though an absorption also has the attraction that these leave out. The error in a change was 1.2 eV, against 2.1 for predicting none. HSE06's thermodynamic levels in two silicate glasses failed against redox potentials in melts: under 80% of pairs were in order, and changes were worse than predicting none. A melt compensates each charge and these cells don't, and the errors follow the defect's charge, by about 1 eV for each unit.", "definitions": "A level is the Fermi level at which two relaxed charges are equal in energy, whatever barrier lies between them. A vertical level keeps the atoms of its first charge, and has no attraction between electron and hole. Each method's edges are its own highest filled and lowest empty levels of the same cell with nothing added. They can be tail states, and they and the film's own traps can lie on the miscoordinated atoms that a fast quench leaves. U is the level at which a charge gains an electron less that at which it loses one. It is given only at sites where every carrier is on or beside the defect, and the spin on the Al changes in both steps with no bond between anions made or broken, so its mean needn't be the difference of the mean levels. A carrier counts as spread if under about half of it lies in a sphere of 15 atoms' volume. So small a cell can't hold a shallow, hydrogen-like state. A state with no unpaired electron is spin-restricted. Each method has its own state of each charge, which is the lowest that it found, except that one with a spread carrier has to be 0.7 eV lower to count, and one with a carrier trapped elsewhere 0.5 eV. Charges that weren't tried can be lower, as the film itself can trap further carriers. A bond is any contact within 0.45 Å of the covalent radii's sum that no third atom bridges at over 80°. Formation energies have the Fermi level at the method's own valence edge, and exchange atoms with fcc Al and hcp Hf. They leave out what the glass itself gained, where undoing the defect shows a gain. If the Al held all the change, its formal valence would be the charge plus 4. An atom's spin or share is that in its Voronoi cell.", "charges_tried": ["0", "−1"], "site": "2 of 6", "place_angstrom": [8.98, 7.84, 10.76], "bonds_of_the_Hf_that_was_there_in_r2scan": "O at 1.99, O at 2.00, O at 2.03, O at 2.04, O at 2.07, O at 2.19 Å", "the_host_cells_atoms_by_number_of_bonds_in_r2scan": {"Hf": {"6": 9, "7": 20, "8": 6, "9": 1}, "O": {"2": 1, "3": 37, "4": 32, "5": 2}}, "structure_before_relaxing_made_from_the_r2scan_host": {"lattice_angstrom": [[10.716, 0.198, -0.135], [0.195, 10.856, 0.181], [-0.131, 0.181, 10.721]], "positions_angstrom": {"Hf1": [1.67, 3.96, 5.41], "Hf2": [6.84, 9.04, 3.73], "Hf3": [1.4, 0.49, 5.13], "Hf4": [10.37, 1.7, 2.47], "Hf5": [6.75, 5.89, 2.44], "Hf6": [5.94, 1.47, 8.75], "Hf7": [9.3, 11.17, 10.78], "Hf8": [10.06, 5.91, 7.61], "Hf9": [9.34, 3.9, 4.69], "Hf10": [2.89, 4.46, 9.14], "Hf11": [5.9, 4.32, 7.35], "Hf12": [5.94, 4.17, 10.67], "Hf13": [2.96, 1.64, 7.52], "Hf14": [10.06, 9.2, 4.92], "Hf15": [5.26, 6.97, 9.06], "Hf16": [3.14, 9.58, 9.57], "Hf17": [7.66, 6.71, 5.67], "Hf18": [6.6, 9.41, 0.5], "Hf19": [2.44, 4.19, 1.81], "Hf20": [4.82, 9.37, 6.46], "Hf21": [9.97, 4.2, 0.06], "Hf22": [1.61, 8.99, 2.24], "Hf23": [10.19, 6.52, 2.88], "Hf24": [7.77, 9.19, 8.01], "Hf25": [6.88, 1.93, 2.2], "Hf26": [0.23, 10.12, 8.13], "Hf27": [4.4, 6.13, 4.87], "Hf28": [4.11, 7.13, 1.28], "Hf29": [2.0, 7.46, 6.84], "Hf30": [1.72, 1.21, 0.14], "Hf31": [9.47, 2.66, 7.6], "Hf32": [4.57, 2.64, 4.63], "Hf33": [1.31, 6.86, 10.36], "Hf34": [4.22, 10.75, 2.73], "Hf35": [7.54, 0.67, 5.51], "O36": [5.91, 6.32, 6.53], "O37": [1.08, 9.46, 6.24], "O38": [8.3, 10.36, 4.19], "O39": [10.89, 7.74, 1.1], "O40": [1.42, 5.94, 8.25], "O41": [3.9, 3.96, 0.49], "O42": [8.36, 4.91, 6.44], "O43": [4.77, 8.72, 10.52], "O44": [1.63, 2.27, 1.87], "O45": [2.92, 12.92, 5.52], "O46": [9.86, 4.17, 8.78], "O47": [5.77, 6.01, 0.48], "O48": [3.08, 4.05, 3.8], "O49": [10.38, 2.18, 0.23], "O50": [2.34, 2.45, 9.4], "O51": [8.77, 2.79, 3.06], "O52": [10.02, 6.48, 9.68], "O53": [5.26, 10.09, 4.49], "O54": [4.22, 5.5, 7.98], "O55": [8.57, 6.46, 1.55], "O56": [6.48, 1.84, 4.32], "O57": [3.57, 8.38, 7.98], "O58": [6.67, 10.97, 7.29], "O59": [7.33, 10.84, 9.79], "O60": [0.13, 5.08, 4.43], "O61": [7.0, 8.8, 5.87], "O62": [0.42, 2.4, 4.34], "O63": [8.83, 2.14, 5.75], "O64": [1.35, 4.74, 10.56], "O65": [10.68, 10.97, 4.02], "O66": [6.36, 8.0, 1.96], "O67": [7.37, 2.75, 7.96], "O68": [8.59, 9.35, 1.06], "O69": [3.64, 8.67, 2.54], "O70": [2.53, 3.62, 7.25], "O71": [4.54, 1.8, 2.78], "O72": [8.55, 0.98, 1.52], "O73": [10.65, 4.05, 6.44], "O74": [2.51, 5.83, 5.66], "O75": [3.22, 0.0, 0.67], "O76": [6.55, 5.36, 8.98], "O77": [4.63, 5.95, 2.85], "O78": [8.79, 7.82, 4.11], "O79": [1.26, 8.44, 8.75], "O80": [4.18, 0.38, 8.78], "O81": [0.54, 10.55, 1.32], "O82": [3.32, 10.74, 6.54], "O83": [2.19, -0.24, 3.37], "O84": [8.21, 5.38, 3.88], "O85": [5.37, 4.34, 5.25], "O86": [2.31, 6.24, 1.68], "O87": [6.34, 3.89, 2.11], "O88": [6.27, 7.04, 4.18], "O89": [4.9, 2.24, 6.76], "O90": [5.87, 8.63, 8.04], "O91": [10.81, 4.87, 1.8], "O92": [6.27, 1.91, 0.17], "O93": [0.72, 1.14, 7.0], "O94": [8.09, 4.01, 0.23], "O95": [6.27, 10.57, 2.16], "O96": [10.72, 7.36, 6.23], "O97": [2.37, 8.43, 0.4], "O98": [3.75, 7.97, 5.53], "O99": [9.25, 10.14, 6.7], "O100": [8.51, 7.34, 7.49], "O101": [0.61, 8.02, 3.7], "O102": [9.55, 9.42, 9.36], "O103": [4.92, 3.32, 8.99], "O104": [7.22, 8.08, 9.89], "O105": [3.35, 6.57, 10.04], "O106": [1.63, 10.9, 9.43], "O107": [9.58, 1.03, 8.72], "Al108": [8.98, 7.84, 10.76]}}, "gap_in_hse06_ev": 5.43, "gap_in_r2scan_ev": 4.33, "levels": [{"charges": "0/−1", "above_valence_edge_in_hse06_ev": 1.02, "below_conduction_edge_in_hse06_ev": 4.41, "above_valence_edge_in_r2scan_ev": 0.35, "notes_on_hse06": ["Here a carrier lies mainly on the film's atoms beyond the defect's first neighbours at charge 0, in a trap that the film has anyway or that the defect made."]}], "states_in_hse06": [{"charge": "0", "unpaired_electrons": 1, "carriers": "some trapped elsewhere in the film", "lowest_of_the_charges_tried_at_fermi_levels": "below 1.02 eV", "formation_energy_in_r2scan_ev": 2.7, "bonds_of_the_added_Al": "O at 1.84, O at 1.85, O at 1.87, O at 1.89, O at 1.90, O at 2.22 Å", "atoms_with_most_spin": [{"atom": "O94", "spin": 0.68, "from_the_added_atom_angstrom": 4.0, "bonds": "Hf at 2.06, Hf at 2.13 Å"}, {"atom": "O87", "spin": 0.3, "from_the_added_atom_angstrom": 5.1, "bonds": "Hf at 2.09, Hf at 2.11, Hf at 2.16 Å"}], "other_minima": [{"uncorrected_energy_over_this_in_hse06_ev": 0.62, "unpaired_electrons": 1, "carriers": "on or beside the defect"}], "unpaired_electrons_tried_in_either_method": [1], "starts": {"HSE06": 3, "r²SCAN": 8}, "largest_force_ev_per_angstrom": 0.029, "relaxed_positions_of_atoms_that_moved_over_0.15_angstrom": {"Hf11": [5.75, 4.27, 7.35], "Hf12": [5.71, 4.11, 10.65], "Hf18": [6.73, 9.25, 0.46], "Hf21": [9.9, 4.46, 0.16], "Hf31": [9.33, 2.77, 7.69], "O46": [9.62, 4.31, 8.88], "O49": [10.38, 2.42, 0.33], "O52": [9.93, 6.63, 9.74], "O55": [8.7, 6.36, 1.37], "O64": [1.22, 4.81, 10.58], "O68": [8.7, 9.23, 1.01], "O94": [7.92, 3.93, 0.36], "O103": [4.79, 3.24, 8.96], "O104": [7.47, 8.03, 9.92]}}, {"charge": "−1", "unpaired_electrons": 0, "lowest_of_the_charges_tried_at_fermi_levels": "above 1.02 eV", "formation_energy_in_r2scan_ev": 3.05, "correction_included_in_hse06_ev": 0.38, "bonds_of_the_added_Al": "O at 1.84, O at 1.86, O at 1.88, O at 1.88, O at 1.89, O at 2.22 Å", "unpaired_electrons_tried_in_either_method": [0], "starts": {"HSE06": 1, "r²SCAN": 6}, "largest_force_ev_per_angstrom": 0.017, "relaxed_positions_of_atoms_that_moved_over_0.15_angstrom": {"Hf18": [6.74, 9.26, 0.48], "Hf21": [9.84, 4.38, 0.11], "Hf31": [9.36, 2.75, 7.65], "O46": [9.75, 4.28, 8.82], "O52": [9.92, 6.61, 9.74], "O55": [8.64, 6.45, 1.41], "O68": [8.71, 9.26, 1.01], "O104": [7.47, 8.05, 9.92]}}]}